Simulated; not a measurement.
{"material": "amorphous Sn₅₂Zn₄₀W₈ oxide", "family": "amorphous oxide semiconductors", "design": {"base": "Sn", "second": "Zn", "second_percent": 40, "third": "W", "third_percent": 8, "fourth": null, "fourth_percent": 0}, "nominal_atomic_percent": {"O": 62.69, "Sn": 19.4, "W": 2.99, "Zn": 14.93}, "method": "One cell of this glass, which learned potentials quenched from the melt and DFT then relaxed. One cell's values scatter about the glass's. Springs kept the hot anions from pairing. So fast a quench leaves more disorder than a real glass has, and the composition may really crystallise or unmix. VASP then calculated the cells in r²SCAN+rVV10 at one k-point, without spin. A cell counts as relaxed if no force is over 0.15 eV/Å. A learned potential proposes how the ions follow a strain or a field, and directions in which it slides are pinned. That can leave one cell's modulus a fifth too high. The moduli are Voigt's averages, an upper bound. Neighbours are counted within 1.32 times the cation's usual distance to its three nearest anions, and their means are over the cations. The mean bond length averages each kind of bond's median. The formation energy is from the elements' crystals and molecules, whose runs had their own cutoff and k-meshes, with no correction. The electrons' responses are plain r²SCAN's. ε∞ is from our DFT code, by perturbation theory on a 3×3×3 mesh, with the cells as VASP had relaxed them. The ions' part of κ is VASP's, with Born charges from a finite field at one k-point. The spectrum is VASP's, of independent electrons on a 3×3×3 mesh, with the empty bands raised by HSE06's shift. Tauc's line is fitted where α is 30,000 to 200,000 per cm, and no gap is given where it ends well below the cells' lowest transitions. The index is at 633 nm, from our DFT code's ε∞, with that spectrum's dispersion.", "check_against_measurements": {"summary": "Against measurements on dense films and bulk glasses of oxides and oxynitrides, this method's mean error, and its root-mean-square error in a change, were: density 1% low and 5% (45 cases); Young's modulus 18% low and 21% (29 cases); index 1% high and 3% (34 cases); dielectric constant κ 3% low and 37% (76 cases); Tauc gap 13% low and 23% (31 cases, and 1 with no value). Over amorphous materials of all sorts, they were 1% high and 2% for 50 bond lengths, and 1% high and 13% for 53 coordination numbers. No formation energy or thermal conductivity was compared. Those cases had ε∞ from VASP's finite field at one k-point, so the index and κ with our DFT code's ε∞ haven't been compared with measurements.", "properties": {"density": {"bar": "met", "least_change_taken_as_resolved": "12%"}, "Young's modulus": {"bar": "missed, with an error in a change of 21% (23% among films), against a bar of 11% and 64% for predicting no change", "least_change_taken_as_resolved": "26%"}, "refractive index": {"bar": "missed, with an error in a change of 4.1% among films, against a bar of 3.5% and 19% for predicting no change", "least_change_taken_as_resolved": "7%"}, "dielectric constant κ": {"bar": "missed, with an error in a change of 37% (45% among films), against a bar of 15% and 90% for predicting no change", "least_change_taken_as_resolved": "57%"}, "mean bond length": {"bar": "missed, with an error in a change of 2.7% among films, against a bar of 2% and 22% for predicting no change", "least_change_taken_as_resolved": "4%"}, "mean coordination number": {"bar": "missed, with an error in a change of 13% (15% among films), against a bar of 10% and 69% for predicting no change", "least_change_taken_as_resolved": "17%"}}}, "atoms_in_the_cell": {"O": 62, "Sn": 19, "W": 3, "Zn": 15}, "density_g_per_cm3": 6.647, "youngs_modulus_gpa": 143.51, "mean_coordination": 5.432, "mean_bond_length_angstrom": 2.042, "formation_energy_ev_per_atom": -1.773, "static_dielectric_constant": 16.241, "refractive_index": 2.196, "tauc_gap_ev": 2.472, "bulk_modulus_gpa": 127.077, "shear_modulus_gpa": 54.7, "electronic_dielectric_constant": 4.552, "hse06_gap_between_levels_at_gamma_ev": 2.332, "failures": [], "structure_from_the_learned_potential": {"cubic_cell_side_angstrom": 10.619, "positions_angstrom": {"O": [[4.405, 7.18, 5.475], [7.677, 9.951, 6.183], [9.572, 9.999, 4.34], [4.499, 8.432, 0.07], [4.208, 9.536, 3.655], [2.038, 3.476, 4.662], [9.322, 5.47, 4.065], [6.895, 9.536, 3.716], [7.414, 7.172, 6.181], [9.943, 7.814, 6.014], [2.002, 4.681, 2.196], [1.424, 1.252, 3.703], [4.7, 9.811, 6.808], [2.966, 3.353, 10.082], [6.557, 6.85, 3.647], [2.459, 8.771, 5.93], [5.014, 4.806, 6.737], [8.914, 0.003, 8.999], [1.076, 2.211, 1.112], [6.204, 0.564, 8.621], [2.081, 4.007, 7.298], [1.907, 6.168, 4.789], [0.657, 4.948, 9.383], [9.078, 10.038, 1.427], [9.861, 5.184, 6.997], [5.501, 1.553, 6.024], [10.137, 2.684, 5.837], [3.871, 7.234, 2.449], [4.656, 2.68, 8.096], [10.364, 3.238, 2.872], [8.283, 1.661, 4.084], [6.807, 3.45, 9.142], [5.895, 1.495, 3.146], [5.039, 4.484, 1.269], [7.263, 4.183, 5.524], [2.831, 1.161, 6.568], [0.159, 0.189, 6.549], [0.879, 1.935, 8.614], [6.669, 7.004, 1.134], [2.932, 10.561, 1.144], [2.85, 6.378, 7.38], [1.15, 10.258, 9.996], [0.812, 8.102, 1.071], [7.4, 4.13, 2.796], [4.653, 4.706, 4.232], [8.089, 1.854, 0.851], [9.804, 7.683, 9.338], [9.292, 5.46, 0.853], [7.454, 6.089, 8.886], [5.38, 1.715, 0.305], [5.224, 7.639, 7.975], [3.594, 0.527, 9.142], [8.046, 2.045, 7.269], [9.348, 3.149, 9.539], [4.624, 5.402, 9.541], [2.705, 8.641, 8.627], [3.487, 2.491, 2.511], [7.011, 8.796, 9.637], [6.091, 10.066, 1.423], [1.375, 8.905, 3.584], [2.337, 6.53, 10.478], [8.974, 7.754, 3.006]], "Sn": [[5.431, 3.436, 2.898], [8.883, 3.578, 4.297], [0.199, 6.526, 10.585], [2.952, 7.8, 4.143], [5.62, 8.331, 2.396], [2.648, 5.101, 8.978], [8.317, 8.429, 4.839], [4.996, 3.433, 10.113], [6.346, 3.184, 7.008], [8.998, 0.812, 5.804], [8.096, 6.066, 2.438], [7.853, 1.648, 9.384], [0.01, 3.593, 7.873], [6.067, 5.935, 5.381], [3.121, 4.841, 5.737], [2.464, 8.81, 0.069], [5.966, 7.068, 9.791], [7.66, 0.477, 2.369], [2.072, 1.446, 10.2]], "W": [[3.639, 8.086, 7.233], [4.3, 0.895, 7.472], [1.68, 3.039, 2.85]], "Zn": [[2.435, 10.461, 3.052], [5.585, 0.012, 4.767], [0.154, 0.042, 8.439], [5.507, 10.199, 10.178], [10.345, 9.068, 2.497], [8.286, 4.742, 9.833], [7.199, 9.571, 7.927], [8.898, 6.822, 7.666], [8.863, 9.129, 10.344], [1.284, 1.706, 5.593], [9.815, 2.741, 0.957], [4.553, 0.836, 1.798], [0.016, 6.095, 5.385], [3.457, 5.672, 1.393], [0.553, 9.236, 5.445]]}}, "structure_relaxed_by_dft": {"cubic_cell_side_angstrom": 10.609, "positions_angstrom": {"O": [[4.396, 7.177, 5.468], [7.665, 9.946, 6.173], [9.556, 10.005, 4.325], [4.508, 8.422, 0.09], [4.196, 9.536, 3.645], [2.023, 3.494, 4.649], [9.317, 5.473, 4.06], [6.882, 9.524, 3.709], [7.404, 7.171, 6.178], [9.93, 7.819, 6.012], [1.986, 4.688, 2.171], [1.425, 1.262, 3.713], [4.698, 9.787, 6.831], [2.96, 3.348, 10.073], [6.533, 6.834, 3.636], [2.451, 8.761, 5.924], [5.006, 4.798, 6.728], [8.888, 10.602, 8.984], [1.071, 2.18, 1.122], [6.192, 0.57, 8.605], [2.078, 3.991, 7.288], [1.905, 6.175, 4.773], [0.659, 4.938, 9.383], [9.077, 10.032, 1.418], [9.868, 5.189, 6.988], [5.499, 1.561, 6.018], [10.12, 2.691, 5.83], [3.867, 7.231, 2.439], [4.646, 2.684, 8.09], [10.345, 3.235, 2.869], [8.262, 1.666, 4.085], [6.802, 3.451, 9.141], [5.883, 1.494, 3.145], [5.047, 4.486, 1.263], [7.262, 4.188, 5.525], [2.829, 1.164, 6.573], [0.153, 0.182, 6.546], [0.869, 1.918, 8.601], [6.673, 6.991, 1.124], [2.933, 10.535, 1.142], [2.827, 6.371, 7.371], [1.141, 10.228, 9.993], [0.824, 8.072, 1.095], [7.387, 4.128, 2.796], [4.642, 4.698, 4.229], [8.07, 1.856, 0.86], [9.816, 7.684, 9.331], [9.29, 5.463, 0.863], [7.468, 6.084, 8.867], [5.375, 1.712, 0.307], [5.226, 7.585, 7.951], [3.589, 0.53, 9.14], [8.035, 2.045, 7.262], [9.349, 3.134, 9.537], [4.629, 5.392, 9.525], [2.727, 8.624, 8.633], [3.476, 2.495, 2.498], [7.003, 8.773, 9.616], [6.106, 10.055, 1.41], [1.365, 8.891, 3.577], [2.347, 6.529, 10.455], [8.953, 7.753, 3.006]], "Sn": [[5.421, 3.434, 2.892], [8.88, 3.581, 4.298], [0.203, 6.512, 10.583], [2.951, 7.805, 4.13], [5.616, 8.323, 2.373], [2.648, 5.095, 8.964], [8.302, 8.427, 4.838], [4.991, 3.428, 10.105], [6.344, 3.19, 7.006], [8.985, 0.816, 5.802], [8.083, 6.06, 2.438], [7.845, 1.647, 9.386], [0.016, 3.589, 7.866], [6.06, 5.937, 5.38], [3.109, 4.854, 5.734], [2.467, 8.786, 0.076], [5.965, 7.042, 9.772], [7.666, 0.475, 2.376], [2.057, 1.44, 10.185]], "W": [[3.645, 8.08, 7.219], [4.308, 0.898, 7.472], [1.675, 3.044, 2.847]], "Zn": [[2.403, 10.457, 3.032], [5.569, 0.033, 4.743], [0.147, 0.014, 8.433], [5.504, 10.179, 10.161], [10.334, 9.055, 2.496], [8.293, 4.736, 9.824], [7.197, 9.566, 7.917], [8.915, 6.837, 7.651], [8.855, 9.113, 10.336], [1.28, 1.698, 5.603], [9.803, 2.747, 0.96], [4.548, 0.821, 1.798], [0.026, 6.103, 5.378], [3.459, 5.666, 1.389], [0.563, 9.23, 5.438]]}}, "run_times": ["r²SCAN response to a field in our DFT code, 4 runs (99 to 102 atoms): 27 to 30 s each on one H100."]}